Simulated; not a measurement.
{"formula": "Bi2Se2S", "space_group": "R-3m", "property": "vacancy", "of": {"defect": "Se vacancy", "charge": 0}, "method": {"name": "r²SCAN+rVV10 supercell, relaxed in a fixed cell", "program": "dft", "known_error": "In 25 pure metals the vacancy's energy was 0.3 eV from the measured one on average and up to 1.1 eV off, and five vacancies other than O's in compounds with a gap were 0.2 to 1.1 eV too low; no alloy or metallic compound was checked, and of magnetic compounds only two oxides, whose O vacancies were 0.3 and 0.9 eV too high."}, "notes": ["It is in a supercell of 60 atoms that repeats every 12.3 Å.", "In the compound the chemical potential of Se is at most its element's, and wherever it is lower, the vacancy costs less by as much.", "Only the neutral defect was calculated, though in a crystal with a gap a charged one may cost less.", "The values leave out spin–orbit coupling.", "The remaining notes are on the crystal's structure and ground state.", "Without spin–orbit coupling, the gap in r²SCAN+rVV10 of a compound of Pb, Bi or Po can be far wider than the real one, as it is in PbTe and Bi₂Te₃.", "With spin–orbit coupling a gap in r²SCAN+rVV10 is usually too narrow, so it needn't be nearer the real one than the gap without."], "caution": "The crystal's structure or ground state is in some doubt; see the notes after the results.", "values": {"formation_energy_with_its_atom_put_in_its_element_eV": 1.93, "the_same_with_no_atom_moved_eV": 2.08, "element_as": "trigonal Se (space group P3_121)", "change_of_net_moment_muB": 0.0}, "structure": {"cell": {"a": 4.096, "c": 28.965}, "sites": [["Bi", "6c", 0, 0, 0.3962], ["Se", "6c", 0, 0, 0.216], ["S", "3a", 0, 0, 0]], "relaxed_in": "r²SCAN+rVV10", "starting_structure": "a calculated one from the Alexandria database"}, "ground_state": {"method": "r²SCAN+rVV10", "program": "dft", "energy_above_hull_meV_per_atom": 0, "magnetic_order": "none"}, "notes_on_the_results": {"notes": ["Relaxing moves the nearest atoms: 3 Bi by 0.12 Å inwards on average.", "The crystal's gap in r²SCAN+rVV10 is 0.59 eV, and the vacancy leaves no level deep in it, and no free electrons or holes. Its filled levels lie in the valence band or near it, so any electrons that it frees lie that low, which doesn't rule out a deep donor.", "A learned potential (PET-OMat) gave DFT its first guess, and found no other low minimum by pushing the atoms around this vacancy.", "The remaining notes are on the crystal's structure and ground state.", "Learned potentials relaxed some other structures of this formula and put them higher, and DFT didn't calculate them, so one may still be lower."]}, "run_times": {"this_property": ["The learned potential PET-OMat, relaxations of a supercell with a vacancy (59 atoms, 1 defect position): 37 s on 16 vCPUs (AMD EPYC).", "r²SCAN+rVV10 relaxation in a fixed cell, 2 runs (8 k-points): 55 s (60 atoms, 4 steps) and 87 s (59 atoms, 7 steps) on 16 vCPUs (AMD EPYC).", "r²SCAN+rVV10 single point, 4 runs (59 atoms): from 30 s (8 k-points) to 1.7 min (3×3×3 k-mesh) on 16 vCPUs (AMD EPYC), summing to 4.5 min.", "r²SCAN+rVV10 single point, 2 runs (5 atoms): 8 s (96 k-points) and 16 s (324 k-points) on 4 vCPUs (AMD EPYC).", "Together these used 2.0 vCPU-hours.", "Its runs, timed or not, include those on the perfect crystal, but not any shared ones behind its element's energy."]}}